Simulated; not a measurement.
{"formula": "Yb2Tl", "space_group": "Pnma", "property": "optical response and colour of a metal", "method": {"name": "r²SCAN", "program": "dft", "known_error": "In our tests on 21 metals, its reflectance near 633 nm missed the measured one by 4 percentage points in the median, but by 19 to 28 in copper, TiN and AuAl₂, and in an earlier test by 38 in VN."}, "notes": ["The spectrum is that of independent particles, without local fields or spin–orbit coupling. The free electrons' damping isn't calculated, but taken as 0.1 eV. The transitions between bands are smeared by 0.1 eV, and their lifetimes, which would smooth peaks and dips, are left out.", "A reflectance is a flat surface's at normal incidence, and the colour is that of its mirror reflection in daylight. They and ε are means over polarisations. The film is free-standing and has that mean ε, and the sunlight is AM1.5G. The sphere is far smaller than the wavelength, and a value for a range is a mean over photon energy.", "Correlation, which makes the electrons of a narrow f band heavier, is left out, so the real plasma energies are probably lower. r²SCAN misplaces the f levels of Yb, so the transitions from or to them are unreliable.", "The lowest plasmon is taken as the first energy at which ε₁ rises through zero with an ε₂ under 2, or under 5 if that zero is sharp. The strongest peak of energy loss can lie far higher. Over 8 eV ε₁ often grazes zero, so the plasmon can be many eV wide, and another zero could have counted. Its energy hasn't been tested against measurement.", "The remaining notes are on the crystal's structure and ground state.", "r²SCAN binds trivalent Yb too weakly, by about 0.6 eV for each Yb atom beyond its usual error, and divalent YbCl₂ by 0.4, in our tests against measurement. It also puts Yb's filled 4f levels too high, which narrows the gap of a compound of divalent Yb or closes it."], "caution": "The crystal's structure or ground state is in some doubt; see the notes after the results.", "values": {"unscreened_plasma_energy_of_free_electrons_eV": 1.58, "least_unscreened_plasma_energy_over_polarisations_eV": 1.32, "polarisation_of_plasmon_and_onset": "along b", "lowest_plasmon_eV": 11.08, "interband_onset_eV": null, "reflectance_percent": {"450 nm": 56, "550 nm": 55, "633 nm": 56, "650 nm": 55}, "permittivity_at_633_nm": {"ε1": -2.7, "ε2": 19}, "interband_ε2": {"0.5 eV": 53, "0.75 eV": 31, "1 eV": 29, "1.25 eV": 28, "1.5 eV": 23, "2 eV": 19, "3 eV": 8.3, "5 eV": 4.4}, "plasmonic_quality_−ε1/ε2_at_633_nm": 0.14, "colour_CIELAB": {"L*": 79, "a*": 0, "b*": -1, "C*": 1}, "sunlight_absorbed_by_an_opaque_piece_percent": 44, "daylight_through_a_10_nm_film_percent": 26, "width_of_hyperbolic_range_eV": 0.0, "absorption_of_a_small_sphere_in_water_um2_per_um3": {"400 to 700 nm": 20, "700 to 1350 nm": 5.6}, "mean_interband_ε2_from_800_to_2500_nm": 31}, "structure": {"cell": {"a": 7.101, "b": 5.172, "c": 9.603}, "sites": [["Yb", "4c", 0.0281, 0.25, 0.2012], ["Yb", "4c", 0.1718, 0.25, 0.5696], ["Tl", "4c", 0.2282, 0.25, 0.893]], "relaxed_in": "r²SCAN", "starting_structure": "a measured one from the Crystallography Open Database"}, "ground_state": {"method": "r²SCAN", "program": "dft", "energy_above_hull_meV_per_atom": 0, "magnetic_order": "none"}, "notes_on_the_results": {"notes": ["The free electrons' plasma energy is 1.58 eV (1.3 along a, 2.0 along b and 1.4 along c). The plasmon is given for light polarised along b, where the crystal conducts best. That polarisation's ε₁ first rises through zero at 1.00 eV, but with an ε₂ of 25 that is too damped to count as a plasmon. The lowest zero that is sharp, or has little loss, is the plasmon at 11.08 eV.", "For light polarised along b, the ε₂ of the transitions between bands is already over 1 at 0.3 eV, the lowest energy that is looked at, so no onset is given. A clear window, in which it stays under 1 just above the plasmon, is looked for only where the plasmon lies under 5 eV.", "At 633 nm, by axis, ε is −1.8 + 21i along a, 0.51 + 16i along b and −6.7 + 22i along c. Depending on the polarisation, it reflects 56% along a, 49% along b and 62% along c, a contrast of 12 points by the unrounded values.", "The absorption of a small sphere of it in water has no strong, clear peak between 0.5 and 5 eV, but rises to 104 μm² per μm³ by 5 eV. The sphere's plasmon needs ε₁ near −3.5 and a small ε₂.", "From 1.38 eV to 1.86 eV, ε₁ is negative for one polarisation and positive for another, and that is the widest of several such stretches. But to count as hyperbolic it has to be larger in size than ε₂ in both, and no such range is 0.05 eV wide. Within that stretch it comes nearest at 1.75 eV, where ε is 0.90 + 21i along a, 0.01 + 18i along b and −1.0 + 25i along c.", "The remaining notes are on the crystal's structure and ground state.", "Its volume ends 6% smaller than in the measured structure from which it began, which is beyond the usual error.", "Learned potentials relaxed some other structures of this formula and put them higher, and DFT didn't calculate them, so one may still be lower.", "Spin–orbit coupling takes the ground state's density of states at the Fermi level from 1.45 to 4.71 per eV per atom. So large a change may come from a sharp peak, and is then unreliable."]}, "run_times": {"this_property": ["r²SCAN single point with independent-particle optics (12 atoms, 168 k-points, 84-point k-mesh for the optics, 260 bands, k·p interpolation between the k-points): 4.0 min on 4 vCPUs (AMD EPYC)."]}}